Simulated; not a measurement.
{"reaction": "PH2(hmds) → PH + SiMe3(NHSiMe3)", "what": "Reductive elimination of H–hmds from (bis(trimethylsilyl)amino)phosphine, in the gas", "ligands": {"hmds": "bis(trimethylsilyl)amido"}, "about": "Each species is calculated as one uncharged molecule in vacuum, in its lowest form found, whatever its form in a real solid, liquid or vapour. Molecules are chosen to fill series, and some have never been made.", "series": ["Reductive elimination of H–hmds from MH2(hmds), in the gas", "Reductive elimination of H–X from PH2X, in the gas"], "method": {"program": "The DFT code, in Gaussian basis sets, with all electrons and scalar relativity (X2C).", "structures": "Shapes, conformers and spins were searched with the learned potential OrbMol-v2. The lowest few of each spin were then relaxed in PBE0-D3(BJ), which also gave the harmonic vibrations. That used x2c-TZVPPall on C and H, and the energies' basis on other atoms.", "energies": "Single points on those structures, each with a search for lower electronic states, in x2c-TZVPPall (quadruple zeta from K on) with added diffuse functions, and with no counterpoise correction. Open shells are unrestricted, and so is a singlet where that lowers it. Each species has the spin that is lowest in ωB97M-V, which is the main method. ωB97M(2) is a double hybrid.", "CCSD(T)": "On restricted Hartree–Fock orbitals, in x2c-TZVPPall, plus MP2's change on going to x2c-QZVPPall with added diffuse functions. Hf to Hg instead have cc-pwCVTZ-PP and cc-pwCVQZ-PP, with core potentials. The valence is correlated, with any shells just under it, and the rest is frozen. It isn't extrapolated to a complete basis.", "thermal_terms": "An ideal gas at 1 bar, of rigid rotors with PBE0-D3(BJ)'s unscaled harmonic vibrations. The entropy of modes under about 100 cm⁻¹ is damped by Grimme's formula. Only one conformer counts, so entropies and free energies of floppy molecules are rough. All the methods share these terms, and the spin–orbit shift.", "charges_and_bond_orders": "Intrinsic charges and spin populations come from the DFT code's own form of intrinsic atomic orbitals, and bond orders are Wiberg–Mayer indices in similar orbitals.", "spin_orbit_coupling": "Only degenerate radicals' first-order lowering is counted, from their PBE0 orbitals, or for a free atom from the DFT code's built-in PBE atom."}, "check_against_measurements": "This reaction counts as unchecked, as the check had too few cases like it. On 16 measured enthalpies of reductive elimination (of H2, CH4, SiH4 or a halogen, mostly from groups 13 and 14), ωB97M-V is off by a mean of 11 kJ/mol (3.7%), and passes the marks that were set beforehand.", "check_of_the_search": "Of 139 random reactions that were searched again, with 2.5 times the effort and other random starts, 0 of 263 species and 2 of 32 saddles came out over 4 kJ/mol lower. The largest fall in a barrier was 41 kJ/mol (13%). The reaction enthalpies moved by a mean of 0.1 kJ/mol (0.04%). That leaves out 1 whose repeat hadn't ended.", "products_less_reactants": {"enthalpy_at_298_K_kJ_per_mol": {"ωB97M-V": 207.9, "PBE0-D3(BJ)": 197.9, "r²SCAN-D4": 188.4, "ωB97M(2)": 201.6, "CCSD(T)": 192.0}, "agreement": "The 5 values agree on its sign. They span 20 kJ/mol, or 9% of ωB97M-V's.", "its_parts_kJ_per_mol": {"ωB97M-V electronic energy": 213.4, "spin–orbit shift": 0.0, "PBE0-D3(BJ) zero-point energy": -10.9, "heating to 298 K": 5.4}, "PBE0-D3(BJ)_entropy_at_298_K_J_per_mol_K": 167, "ωB97M-V_Gibbs_energy_at_1_bar_kJ_per_mol": {"298 K": 158, "500 K": 124, "700 K": 91}, "D3(BJ)_dispersion's_part_of_PBE0's_value_kJ_per_mol": 19.0}, "barrier": {"path": "One step, in the reactant's spin, in which a hydrogen moves from the centre to the ligand, which leaves. No other mechanism was searched, and one may be faster. No saddle in the product's spin was searched, nor the crossing to it, so the real rate may be higher or lower by powers of ten.", "search": "It's the lowest found in 32 tries with the learned potential OrbMol-v2, refined in PBE0-D3(BJ). Only the potential's own saddle, which lies close by, was followed downhill to both sides.", "check_against_measurements": "This reaction counts as unchecked, as the check had too few cases like it. A check on 9 measured activation energies (of β-hydride elimination from alkyls of B, Al and Ga, and of the decay of SiH4, Si2H6 and GeH4) missed its marks, as only 5 gave a saddle in PBE0. With ωB97M-V added for such saddles, 9 of the same cases give one, and ωB97M-V is off by a mean of 10 kJ/mol (6.3%), and most on Si2H6, whose saddle lies under its products. Its changes between like molecules are 83% off, and too few are clear for a verdict.", "notes": ["The saddle is a singlet, and leads to products of that spin or to their complex. Reaching the triplet product needs a change of spin, and a saddle in that spin may lie lower."], "from_the_separate_reactants_to_the_saddle_without_tunnelling": {"enthalpy_at_298_K_kJ_per_mol": {"ωB97M-V": 228.2, "PBE0-D3(BJ)": 218.9, "r²SCAN-D4": 212.8, "ωB97M(2)": 227.2, "CCSD(T)": 225.0}, "agreement": "The 5 values agree on its sign. They span 15 kJ/mol, or 7% of ωB97M-V's.", "its_parts_kJ_per_mol": {"ωB97M-V electronic energy": 237.1, "spin–orbit shift": 0.0, "PBE0-D3(BJ) zero-point energy": -9.4, "heating to 298 K": 0.6}, "PBE0-D3(BJ)_entropy_at_298_K_J_per_mol_K": 5, "ωB97M-V_Gibbs_energy_at_1_bar_kJ_per_mol": {"298 K": 227, "500 K": 226, "700 K": 226}, "D3(BJ)_dispersion's_part_of_PBE0's_value_kJ_per_mol": -0.7}, "saddle_in_PBE0-D3(BJ)": {"imaginary_wavenumber_cm⁻¹": 1480, "breaking": [{"bond": "P–H", "length_Å": 1.574, "order": 0.54}, {"bond": "P–N", "length_Å": 1.956, "order": 0.86}], "forming": [{"bond": "N–H", "length_Å": 1.289, "order": 0.39}], "moving_hydrogen's_intrinsic_charge_e": 0.23, "centre's_intrinsic_charge_e": -0.1, "atoms_Å": "P 0.000 0.000 0.000; H -0.785 0.661 0.983; H 0.669 -0.923 1.086; C -1.936 -3.533 2.554; Si -1.646 -1.786 1.952; C -3.197 -1.186 1.104; C -1.222 -0.731 3.436; N -0.286 -1.750 0.825; Si 0.162 -3.028 -0.315; C -1.269 -3.314 -1.480; C 0.611 -4.592 0.604; C 1.673 -2.473 -1.261; H -1.049 -3.961 3.024; H -2.262 -4.202 1.756; H -2.731 -3.506 3.304; H -4.028 -1.165 1.814; H -3.079 -0.182 0.693; H -3.473 -1.853 0.285; H -1.070 0.319 3.186; H -0.314 -1.098 3.919; H -2.034 -0.788 4.165; H -0.979 -3.981 -2.295; H -2.122 -3.764 -0.968; H -1.593 -2.367 -1.918; H -0.247 -5.098 1.045; H 1.332 -4.386 1.398; H 1.081 -5.287 -0.097; H 2.013 -3.302 -1.887; H 2.493 -2.202 -0.592; H 1.473 -1.620 -1.911"}}, "rates": {"method": "Transition-state theory for this one path, with no tunnelling or recrossing. It's capped where the step or its reverse would outrun the collisions of hard spheres 5 Å across. No saddle in the product's spin was searched, nor the crossing to it, so the real rate may be higher or lower by powers of ten. It's the forward rate alone, in the high-pressure limit, so a small molecule at a reactor's pressure can be far slower, and a surface far faster. The rates aren't checked against measurements, and an error of 10 kJ/mol changes one 8-fold at 300 °C. The methods share their entropies, whose error can be tenfold too, and isn't in the spread.", "200 °C": {"log10_of_the_rate_per_s": {"ωB97M-V": -12.0, "PBE0-D3(BJ)": -11.0, "r²SCAN-D4": -10.3, "ωB97M(2)": -11.9, "CCSD(T)": -11.6}, "spread_across_methods_in_powers_of_ten": 1.7, "in_ωB97M-V": {"set_by": "the saddle", "ΔH_kJ_per_mol": 228, "log10_of_the_prefactor_of_exp(−ΔH/RT)_per_s": 13.2}}, "300 °C": {"log10_of_the_rate_per_s": {"ωB97M-V": -7.5, "PBE0-D3(BJ)": -6.7, "r²SCAN-D4": -6.1, "ωB97M(2)": -7.5, "CCSD(T)": -7.2}, "spread_across_methods_in_powers_of_ten": 1.4, "in_ωB97M-V": {"set_by": "the saddle", "ΔH_kJ_per_mol": 228, "log10_of_the_prefactor_of_exp(−ΔH/RT)_per_s": 13.2}}, "400 °C": {"log10_of_the_rate_per_s": {"ωB97M-V": -4.4, "PBE0-D3(BJ)": -3.7, "r²SCAN-D4": -3.2, "ωB97M(2)": -4.3, "CCSD(T)": -4.2}, "spread_across_methods_in_powers_of_ten": 1.2, "in_ωB97M-V": {"set_by": "the saddle", "ΔH_kJ_per_mol": 227, "log10_of_the_prefactor_of_exp(−ΔH/RT)_per_s": 13.2}}}, "species": [{"species": "PH2(hmds)", "name": "(bis(trimethylsilyl)amino)phosphine", "formula": "C6H20NPSi2", "spin": "singlet", "starts_relaxed": {"by the learned potential": 32, "by DFT, until clearly higher": 2}, "in_PBE0-D3(BJ)": {"bonds_to_the_centre": [{"ligand": "H", "count": 2, "distances_Å": {"P–H": 1.425}, "bond_order": 0.94, "relaxed_force_constant_N_per_m": 312, "ligand's_intrinsic_charge_e": -0.04}, {"ligand": "hmds", "count": 1, "distances_Å": {"P–N": 1.715}, "bond_order": 0.95, "relaxed_force_constant_N_per_m": 372, "ligand's_intrinsic_charge_e": -0.28}], "angles_degrees": {"H–P–H": [92], "H–P–N": [101]}, "centre's_charge_e": {"intrinsic": 0.36, "Bader": 1.74}, "dipole_moment_D": 1.15, "highest_filled_level_eV": -6.88, "orbital_gap_eV": 6.54, "zero_point_energy_kJ_per_mol": 650.0, "entropy_at_298_K_J_per_mol_K": 549, "strongest_harmonic_infrared_bands_[cm⁻¹,km/mol]": [[860, 186], [862, 200], [938, 393], [1036, 244], [1274, 161]], "atoms_Å": "P 0.000 0.000 0.000; H -0.618 1.267 0.202; H 0.092 -0.225 1.407; C -2.264 -2.217 2.128; Si -2.694 -1.041 0.738; C -4.263 -1.623 -0.103; C -3.046 0.655 1.440; N -1.355 -0.973 -0.400; Si -1.208 -2.041 -1.788; C -2.453 -1.583 -3.108; C -1.468 -3.819 -1.254; C 0.499 -1.909 -2.535; H -1.332 -1.925 2.618; H -2.140 -3.236 1.754; H -3.050 -2.228 2.887; H -5.050 -1.698 0.653; H -4.596 -0.907 -0.857; H -4.173 -2.601 -0.577; H -3.193 1.392 0.647; H -2.252 1.016 2.095; H -3.968 0.608 2.027; H -2.296 -2.197 -3.999; H -3.483 -1.727 -2.783; H -2.333 -0.537 -3.398; H -2.446 -3.992 -0.803; H -0.708 -4.112 -0.526; H -1.380 -4.486 -2.116; H 0.554 -2.597 -3.384; H 1.284 -2.179 -1.828; H 0.716 -0.904 -2.901"}}, {"species": "PH", "name": "phosphorus monohydride", "formula": "HP", "spin": "triplet", "⟨S²⟩_in_ωB97M-V": 2.004, "spins_tried": ["singlet", "triplet"], "starts_relaxed": {"by the learned potential": 18, "by DFT, until clearly higher": 2}, "in_PBE0-D3(BJ)": {"bonds_to_the_centre": [{"ligand": "H", "count": 1, "distances_Å": {"P–H": 1.427}, "bond_order": 1.0, "relaxed_force_constant_N_per_m": 323, "ligand's_intrinsic_charge_e": 0.02}], "centre's_charge_e": {"intrinsic": -0.02, "Bader": 0.52}, "centre's_intrinsic_spin_population": 2.04, "dipole_moment_D": 0.44, "highest_filled_level_eV": -7.4, "orbital_gap_eV": 4.52, "zero_point_energy_kJ_per_mol": 14.2, "entropy_at_298_K_J_per_mol_K": 196, "strongest_harmonic_infrared_bands_[cm⁻¹,km/mol]": [[2372, 63]], "atoms_Å": "P 0.000 0.000 0.000; H -0.622 0.498 1.184"}}, {"species": "SiMe3(NHSiMe3)", "name": "hexamethyldisilazane", "formula": "C6H19NSi2", "smiles": "C[Si](C)(C)N[Si](C)(C)C", "spin": "singlet"}], "run_times": ["search over shapes, conformers and spins, with the learned potential OrbMol-v2, 3 runs (2 to 30 atoms): 26 to 118 s each on 4 vCPUs (AMD EPYC).", "PBE0-D3(BJ) relaxations and vibrations, in the DFT code, 2 runs (28 to 30 atoms): 81 to 236 s each on 16 vCPUs (AMD EPYC).", "single points in four functionals, with PBE0's charges and bond orders, in the DFT code, 3 runs (28 to 30 atoms): 120 to 369 s each on 16 vCPUs (AMD EPYC, Intel Xeon).", "PBE0-D3(BJ) relaxations and vibrations, in the DFT code (2 atoms): 7 s on 4 vCPUs (AMD EPYC).", "single points in four functionals, with PBE0's charges and bond orders, in the DFT code (2 atoms): 8 s on 4 vCPUs (AMD EPYC).", "CCSD(T) in a triple-zeta basis, and MP2 in a quadruple-zeta one, in the DFT code, 2 runs (30 atoms): 42 to 44 s each on one H200.", "CCSD(T) in a triple-zeta basis, and MP2 in a quadruple-zeta one, in the DFT code (2 atoms): 4 s on 4 vCPUs (AMD EPYC).", "CCSD(T) in a triple-zeta basis, and MP2 in a quadruple-zeta one, in the DFT code (28 atoms): 26 s on one H100.", "search for the saddle point, with the learned potential OrbMol-v2 (30 atoms): 683 s on 4 vCPUs (AMD EPYC).", "PBE0-D3(BJ) saddle search and vibrations, in the DFT code (30 atoms): 195 s on 16 vCPUs (AMD EPYC)."]}